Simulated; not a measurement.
{"formula": "BaDyFe2O5", "space_group": "Pmma", "property": "lattice thermal conductivity", "of": {"temperature_K": 300}, "method": {"name": "harmonic phonons by finite displacements in r²SCAN+U", "program": "Our DFT code for the forces and phonopy 4.13 for the interpolation, with our own scripts for the force constants and sums", "known_error": "In our tests of r²SCAN, 11 of 136 crystals with a measured structure had an imaginary mode, and in 7 crystals whose lowest mode was at 20i to 73i cm⁻¹, VASP's lay within 9 cm⁻¹ of it."}, "notes": ["Wavevectors q are in the reciprocal axes of the conventional cell.", "Our tests of these vibrations against measurement had no crystal with a partly filled 4f shell in the core.", "The remaining notes are on the crystal's structure and ground state.", "Dy is calculated as trivalent, with its 4f electrons held in the core, so their moment and levels are left out. Its PAW file is pslibrary's, regenerated with an added f projector that was set by agreement with VASP.", "In our tests on oxides, the gap in r²SCAN with a U missed measured ones by 0.5 eV on average, and was about as often too wide as too narrow.", "r²SCAN+U can choose the wrong magnetic order, or give one to a crystal that really has none."], "caution": "Some of these results are doubtful; see the notes after them.", "structure": {"cell": {"a": 8.059, "b": 3.843, "c": 7.56}, "sites": [["Ba", "2a", 0, 0, 0], ["Dy", "2c", 0, 0, 0.5], ["Fe", "2f", 0.25, 0.5, 0.2554], ["Fe", "2f", 0.25, 0.5, 0.7306], ["O", "2e", 0.25, 0, 0.315], ["O", "2e", 0.25, 0, 0.6771], ["O", "2f", 0.25, 0.5, 0.0051], ["O", "4j", 0.0126, 0.5, 0.313]], "relaxed_in": "r²SCAN+U (U = 2.5 eV on Fe)", "starting_structure": "a measured one from the Crystallography Open Database"}, "values": {"conductivity_W_per_m_K": null}, "ground_state": {"method": "r²SCAN+U", "program": "our DFT code", "energy_above_hull_meV_per_atom": 16, "magnetic_order_without_4f_moments": "antiferromagnetic"}, "notes_on_the_results": {"notes": ["No conductivity was calculated, since the Boltzmann equation needs every phonon to be real.", "There are imaginary modes at 2 of the 8 wavevectors that were calculated. The lowest calculated mode is 55i cm⁻¹ at q = (0, 1/2, 0). It has 95% of its kinetic energy on O. O moves furthest. So the crystal would distort at 0 K, unless zero-point motion prevents it. Heat can make such a structure stable, which harmonic phonons can't show.", "The remaining notes are on the crystal's structure and ground state.", "The lowest calculated mixture of competing phases rests on the fitted energy of Fe, with which that metal's compounds are usually off by 0.1 eV for each of its atoms, and seldom by over 0.3. Alloys and other metal-rich compounds of Fe are left out in r²SCAN+U, and one of them might lower the mixture."]}, "run_times": {"this_property": ["Our DFT code, r²SCAN+U single point, 83 runs (spin-polarised): from 32 s (36 atoms, 48 k-points) to 4.5 min (72 atoms, 24 k-points) on 16 vCPUs, summing to 3.1 h.", "Our DFT code, PBEsol+U single point, 2 runs (36 atoms, 3×3×3 k-mesh, spin-polarised): 34 to 37 s each on 4 vCPUs (Intel Xeon).", "Our DFT code, PBEsol+U search for the lowest filling of the orbitals (36 atoms, 8 k-points, spin-polarised, light settings): 1.7 min on 4 vCPUs (Intel Xeon).", "Our DFT code, PBEsol+U relaxation, 2 runs (36 atoms, spin-polarised): 1.8 min (96 k-points, 2 steps) and 2.2 min (3×3×3 k-mesh, 12 steps) on 16 vCPUs (AMD EPYC).", "Our DFT code, PBEsol+U single point with band energies, 3 runs (36 atoms, 96 k-points, spin-polarised): from 40 s (bands at 11 k-points) to 74 s (bands at 53 k-points) on 16 vCPUs (AMD EPYC), summing to 2.9 min.", "Our DFT code, PBEsol+U DFPT permittivity and Born charges with their ground state (36 atoms, 54 k-points, 96-point k-mesh for the field's response in a reduced basis, spin-polarised): 14 min on 32 vCPUs (AMD EPYC).", "phonopy, phonon spectrum and thermal properties from given force constants (18 atoms): 7 s on 4 vCPUs (Intel Xeon).", "phonopy, phonon density of states from given force constants (18 atoms): 2 s on 4 vCPUs (Intel Xeon).", "Together these used 60 vCPU-hours."]}}